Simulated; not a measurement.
{"formula": "Mn3PaO8", "space_group": "C2/m", "property": "magnetic ground state among collinear orders", "method": {"name": "r²SCAN+U (U = 1.7 eV on Mn)", "program": "dft", "known_error": "On oxides and halides with a U in our tests, it told rightly whether a magnet has a net moment or is an antiferromagnet in 158 of 184, missed measured ordered moments by 0.3 μB on average, and gave an order to 10 of 11 that really have none."}, "notes": ["The moments are spins alone, and a site's is that within a sphere whose radius is about 0.4 of its atom's shortest bond.", "A label such as Mn1 counts that element's sites, in the structure's order.", "The values with spin–orbit coupling rest on a further run, with no atom moved and the spins started along c. All the others leave it out.", "The polarisation is averaged over about 0.1 eV.", "Few compounds of Pa have been made, so a missing competing phase is likelier than usual."], "caution": "Some of these results are doubtful; see the notes after them.", "values": {"magnetic_order": "ferromagnetic", "kind_of_order_is_decided_in_this_method": true, "net_moment_μB_per_formula_unit": 10.0, "magnetisation_T": 0.82, "site_moments_μB": {"Mn1": 2.62, "Mn2": 3.11, "O1": -0.05, "O2": -0.16, "O3": -0.07}, "spin_polarisation_at_fermi_level_percent": 100, "whole_band_gap_of_the_insulating_spin_eV": 3.37, "with_spin_orbit": {"sizes_of_spin_moments_μB": {"Mn": {"from": 2.62, "to": 3.11}, "O": {"from": 0.05, "to": 0.15}}, "net_spin_moment_μB_per_formula_unit": 10.0}, "without_it_on_the_same_k_points": {"sizes_of_spin_moments_μB": {"Mn": {"from": 2.62, "to": 3.11}, "O": {"from": 0.05, "to": 0.16}}, "net_spin_moment_μB_per_formula_unit": 10.0}, "list_of_orders": [{"order": "parallel spins", "energy_meV_per_magnetic_atom": 0}, {"order": "spins opposed in none of the Mn1–Mn2 pairs at 3.38 Å, none of the Mn2–Mn2 pairs at 3.49 Å and all at 3.82 Å", "energy_meV_per_magnetic_atom": 9.9}, {"order": "spins opposed in all of the Mn1–Mn2 pairs at 3.38 Å, none of the Mn2–Mn2 pairs at 3.49 Å and none at 3.82 Å", "energy_meV_per_magnetic_atom": 17.8}, {"order": "spins opposed in half of the Mn1–Mn2 pairs at 3.38 Å, all of the Mn2–Mn2 pairs at 3.49 Å and all at 3.82 Å", "energy_meV_per_magnetic_atom": 67}]}, "structure": {"cell": {"a": 7.643, "b": 6.978, "c": 5.561, "beta": 106.26}, "sites": [["Mn", "2a", 0, 0, 0], ["Mn", "4f", 0.25, 0.25, 0.5], ["Pa", "2b", 0, 0.5, 0], ["O", "4i", 0.25, 0, 0.0437], ["O", "4i", 0.3075, 0, 0.5792], ["O", "8j", 0.0347, 0.2039, 0.2386]], "relaxed_in": "r²SCAN+U (U = 1.7 eV on Mn)", "starting_structure": "a calculated one from the Alexandria database"}, "ground_state": {"method": "r²SCAN+U", "program": "dft", "energy_above_hull_meV_per_atom": 158}, "notes_on_the_results": {"notes": ["By their coarse meshes of k-points, the list's energies can be several meV off.", "The pairs that O bridges at over 140° are Mn–O–Mn at 3.49 Å (146°).", "This is the lowest state found from 16 collinear starts. The list's distances and energies, per Mn, are from rougher runs with fewer k-points, on the structure relaxed from parallel spins. With the two compared states relaxed and with the full k-points, the best other state lies 9.4 meV per Mn higher. The list leaves out further states, from +18.1 up.", "The electrons with a U may settle in several states, and this is the lowest that a search found in this cell.", "The ground state's Fermi level lies about 0.4 eV below a gap of about 1.6 eV, with 1 hole between them for every 12 atoms. It is a half-metal, with its gap in the minority spin.", "The crystal comes out as a metal with its U, which suits insulators: a U favours moments, and an order of charges or orbitals that would open a gap can be missed."]}}